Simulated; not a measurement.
{"material": "amorphous Si₀.₉Zr₀.₁O₂ on GaAs", "family": "amorphous insulators on silicon, germanium and other cubic channels", "design": {"channel": "GaAs", "host": "Si", "guest": "Zr", "share": 0.1, "nitrogen": 0}, "what": "one periodic stack of amorphous Si₀.₉Zr₀.₁O₂ and GaAs(001), with two interfaces", "formula": "Ga48Zr5As40O108Si43", "method": "A stack is periodic, with two abrupt interfaces on GaAs(001), and has no native oxide, interlayer, hydrogen or fixed charge. Both of the channel's faces end in Ga. The insulator has just enough extra anions to take the electrons of the faces' cut bonds. The insulator was melted and quenched between the faces by the learned potential PET-MAD, with every mass set to 25 u, under restraints that keep the channel whole, its back bonds free of anions, the anions apart and the film unpolarised. Then r²SCAN relaxed it for up to about eight steps at one k-point, with the channel's inner planes held, and lined up the two sides by the potentials at their atoms. The insulator's edges are medians over 6 cells of the glass alone, which PET-MAD quenched and r²SCAN relaxed. They are from PBE0 with 1/ε∞ of exact exchange, in one snapshot of PET-MAD's zero-point and 300 K vibrations. The channel's edges are HSE06's at r²SCAN's lattice, with the valence edge raised as spin–orbit coupling raises r²SCAN's. The code is our DFT code, but for the channel's lattice and spin–orbit shift and the glass's ε∞, which are VASP's.", "check_against_measurements": {"summary": "This method failed its check, against internal photoemission from one group on 12 channels and photoemission from seven groups on silicon. Between channels, a change in the insulator's conduction edge over the channel's valence edge was 0.68 eV off (root mean square), where 0.5 was allowed and predicting no change gives 0.70. A change of insulator was 0.69 eV off for electrons, against 0.64, and 0.87 for holes, against 0.92. Without silica, both were about twice as far off as predicting no change. Against internal photoemission, the conduction edges of insulators other than silica lay 0.5 eV too low on silicon, on average, and 0.5 eV too high on germanium. Barriers for holes were 0.7 eV too high on average, and Al₂O₃'s and HfO₂'s on silicon 0.9 to 2.3 eV too high. Nine of the alloy channels weren't compared, SiGe among them. The channel's gap, which the barrier for electrons subtracts, is unchecked, as are the density, the permittivity and the bonds.", "properties": {}}, "caveats": ["The potential feels no long-range field, and it sets where the ions near the interface end up, and so the interface's dipole. Melting eight pairs again in r²SCAN moved their mean barriers by up to 0.7 eV, and the standard errors leave that out.", "A stack has a gap if r²SCAN gives it over 0.3 eV at its one k-point. The others are averaged in, and the mean is unsound if they are the majority.", "By our own rule, a cell is partly crystallised if its cations' strongest Bragg peak is over half a perfect crystal's. Glassy ones have 0.15 to 0.4 of it, and some lie between.", "The hybrid's gaps of these glasses can miss those of real films by about 2 eV either way. Silica's is 9.9 eV against a measured 8.9 (Afanas'ev and Stesmans, 2000)."], "this_stack": {"electron_barrier_ev": 2.743, "hole_barrier_ev": 5.417, "r2scan_gap_at_one_k_point_ev": 1.288}, "mean_of_all_stacks": {"electron_barrier_ev": 3.791, "hole_barrier_ev": 4.368, "percent_with_a_gap": 90.0}, "partly_crystallised": false, "strongest_bragg_peak_of_the_cations": 0.144, "mean_atom_of_the_channel_faces": {"bonds_to_insulator_anions": 1.875, "bonds_to_insulator_cations": 0.062, "bonds_along_the_face": 0.0, "share_with_under_four_bonds": 0.125}, "largest_force_left_ev_angstrom": 0.085, "quench_ps": 13.8, "structure_from_learned_potential": {"lattice_angstrom": [[11.336, 0.0, 0.0], [0.0, 11.336, 0.0], [0.0, 0.0, 33.956]], "sites_fractional": [["Ga", 0.0268, 0.0399, 0.4206], ["Ga", 0.2354, 0.2375, 0.4182], ["Ga", 0.9759, 0.4614, 0.4159], ["Ga", 0.2588, 0.7569, 0.4048], ["Ga", 0.4722, 0.9621, 0.4216], ["Ga", 0.7613, 0.2731, 0.4116], ["Ga", 0.5553, 0.492, 0.4228], ["Ga", 0.7806, 0.7463, 0.4355], ["As", 0.124, 0.3692, 0.3737], ["As", 0.3725, 0.1158, 0.3783], ["As", 0.1188, 0.8855, 0.3752], ["As", 0.3927, 0.6125, 0.3771], ["As", 0.6271, 0.3762, 0.3684], ["As", 0.8759, 0.1251, 0.3757], ["As", 0.633, 0.8652, 0.3837], ["As", 0.8725, 0.6228, 0.3793], ["Ga", 0.9969, 0.248, 0.3331], ["Ga", 0.2497, 0.0022, 0.3334], ["Ga", 0.996, 0.7489, 0.3356], ["Ga", 0.2513, 0.4977, 0.3345], ["Ga", 0.4916, 0.2415, 0.3342], ["Ga", 0.7465, 0.9967, 0.3368], ["Ga", 0.5086, 0.7514, 0.3361], ["Ga", 0.7551, 0.5094, 0.3325], ["As", 0.125, 0.125, 0.2921], ["As", 0.375, 0.375, 0.2921], ["As", 0.125, 0.625, 0.2921], ["As", 0.375, 0.875, 0.2921], ["As", 0.625, 0.125, 0.2921], ["As", 0.875, 0.375, 0.2921], ["As", 0.625, 0.625, 0.2921], ["As", 0.875, 0.875, 0.2921], ["Ga", 0.0, 0.0, 0.2504], ["Ga", 0.25, 0.25, 0.2504], ["Ga", 0.0, 0.5, 0.2504], ["Ga", 0.25, 0.75, 0.2504], ["Ga", 0.5, 0.0, 0.2504], ["Ga", 0.75, 0.25, 0.2504], ["Ga", 0.5, 0.5, 0.2504], ["Ga", 0.75, 0.75, 0.2504], ["As", 0.125, 0.375, 0.2087], ["As", 0.375, 0.125, 0.2087], ["As", 0.125, 0.875, 0.2087], ["As", 0.375, 0.625, 0.2087], ["As", 0.625, 0.375, 0.2087], ["As", 0.875, 0.125, 0.2087], ["As", 0.625, 0.875, 0.2087], ["As", 0.875, 0.625, 0.2087], ["Ga", 0.0, 0.25, 0.1669], ["Ga", 0.25, 0.0, 0.1669], ["Ga", 0.0, 0.75, 0.1669], ["Ga", 0.25, 0.5, 0.1669], ["Ga", 0.5, 0.25, 0.1669], ["Ga", 0.75, 0.0, 0.1669], ["Ga", 0.5, 0.75, 0.1669], ["Ga", 0.75, 0.5, 0.1669], ["As", 0.125, 0.125, 0.1252], ["As", 0.375, 0.375, 0.1252], ["As", 0.125, 0.625, 0.1252], ["As", 0.375, 0.875, 0.1252], ["As", 0.625, 0.125, 0.1252], ["As", 0.875, 0.375, 0.1252], ["As", 0.625, 0.625, 0.1252], ["As", 0.875, 0.875, 0.1252], ["Ga", 0.0044, 0.9965, 0.0827], ["Ga", 0.2463, 0.2527, 0.083], ["Ga", 0.0073, 0.4939, 0.0837], ["Ga", 0.2524, 0.7476, 0.0826], ["Ga", 0.5006, 0.9994, 0.0864], ["Ga", 0.753, 0.2483, 0.0851], ["Ga", 0.4915, 0.5078, 0.0844], ["Ga", 0.7502, 0.7522, 0.0849], ["As", 0.1329, 0.3782, 0.0375], ["As", 0.3722, 0.1193, 0.0452], ["As", 0.1316, 0.872, 0.0404], ["As", 0.3789, 0.6282, 0.039], ["As", 0.6223, 0.3836, 0.046], ["As", 0.8732, 0.1213, 0.0433], ["As", 0.6269, 0.8812, 0.0463], ["As", 0.8871, 0.6331, 0.0465], ["Ga", 0.9795, 0.2635, 0.0049], ["Ga", 0.2877, 0.966, 0.0013], ["Ga", 0.0285, 0.7259, 0.9999], ["Ga", 0.2415, 0.5288, 0.9935], ["Ga", 0.5314, 0.2181, 0.0152], ["Ga", 0.7226, 0.0209, 0.0028], ["Ga", 0.5016, 0.7736, 0.0021], ["Ga", 0.7696, 0.4973, 0.0124], ["O", 0.2294, 0.2155, 0.564], ["O", 0.8162, 0.1705, 0.7473], ["O", 0.2604, 0.0844, 0.6869], ["O", 0.9384, 0.4417, 0.912], ["O", 0.454, 0.2096, 0.5862], ["Si", 0.1556, 0.736, 0.5479], ["O", 0.8571, 0.5407, 0.5047], ["O", 0.9794, 0.2191, 0.9536], ["O", 0.952, 0.0183, 0.5968], ["O", 0.6686, 0.5764, 0.7786], ["O", 0.5858, 0.1677, 0.5213], ["O", 0.679, 0.7806, 0.4755], ["O", 0.4619, 0.5334, 0.7448], ["O", 0.4327, 0.9161, 0.7298], ["O", 0.4366, 0.3996, 0.886], ["O", 0.235, 0.4622, 0.5301], ["Si", 0.2478, 0.5004, 0.5757], ["O", 0.1143, 0.4565, 0.8613], ["O", 0.2048, 0.6846, 0.4516], ["O", 0.7877, 0.1737, 0.573], ["O", 0.0518, 0.5161, 0.464], ["O", 0.7898, 0.7473, 0.6701], ["Zr", 0.8816, 0.1798, 0.8031], ["O", 0.3603, 0.1555, 0.9124], ["Si", 0.5307, 0.5443, 0.7868], ["O", 0.9656, 0.3155, 0.7587], ["O", 0.9207, 0.7717, 0.9642], ["O", 0.7426, 0.3149, 0.9149], ["O", 0.8025, 0.929, 0.5199], ["Si", 0.6468, 0.6215, 0.9371], ["O", 0.569, 0.0975, 0.709], ["O", 0.1161, 0.1358, 0.9006], ["O", 0.9217, 0.7188, 0.4604], ["O", 0.0531, 0.6678, 0.523], ["O", 0.1624, 0.4114, 0.6009], ["Si", 0.9227, 0.134, 0.5692], ["Si", 0.8736, 0.6909, 0.6364], ["O", 0.1463, 0.1983, 0.6356], ["O", 0.6377, 0.1267, 0.6356], ["O", 0.8301, 0.7303, 0.8306], ["O", 0.2998, 0.3651, 0.8262], ["O", 0.6543, 0.8627, 0.8525], ["Si", 0.5167, 0.8365, 0.7011], ["Si", 0.5017, 0.4954, 0.6166], ["Si", 0.4088, 0.5084, 0.9158], ["O", 0.3985, 0.8737, 0.9794], ["O", 0.7296, 0.1897, 0.8412], ["Si", 0.8788, 0.8848, 0.9404], ["O", 0.9879, 0.9805, 0.9386], ["O", 0.3674, 0.8352, 0.4456], ["O", 0.3853, 0.6125, 0.4836], ["O", 0.8663, 0.5605, 0.7294], ["O", 0.3151, 0.4742, 0.9487], ["O", 0.5686, 0.9334, 0.5223], ["O", 0.4595, 0.4965, 0.6635], ["O", 0.2626, 0.7831, 0.5192], ["O", 0.7571, 0.979, 0.6834], ["O", 0.0591, 0.8882, 0.8024], ["O", 0.4543, 0.003, 0.8624], ["Si", 0.7308, 0.5231, 0.7392], ["Si", 0.3221, 0.9392, 0.856], ["O", 0.2175, 0.0662, 0.9663], ["O", 0.6624, 0.5439, 0.5424], ["Si", 0.8256, 0.4046, 0.9397], ["O", 0.9456, 0.5794, 0.6561], ["O", 0.1183, 0.6149, 0.9781], ["O", 0.6487, 0.5555, 0.7021], ["O", 0.8659, 0.1267, 0.8959], ["O", 0.4625, 0.7078, 0.6938], ["Si", 0.2028, 0.4673, 0.8223], ["Si", 0.9414, 0.4956, 0.6933], ["O", 0.0351, 0.1135, 0.8146], ["Si", 0.7237, 0.4888, 0.5034], ["O", 0.963, 0.0928, 0.5255], ["O", 0.1874, 0.2686, 0.7341], ["O", 0.3765, 0.6227, 0.8885], ["O", 0.296, 0.3599, 0.4487], ["O", 0.1085, 0.8523, 0.5704], ["O", 0.2062, 0.6384, 0.5793], ["O", 0.8661, 0.8404, 0.7372], ["O", 0.6425, 0.8189, 0.7245], ["Zr", 0.2408, 0.5001, 0.4746], ["O", 0.7524, 0.526, 0.9524], ["Si", 0.3431, 0.133, 0.573], ["Si", 0.9899, 0.4036, 0.8707], ["Si", 0.3177, 0.7372, 0.478], ["O", 0.0721, 0.4633, 0.7099], ["O", 0.6248, 0.7122, 0.9718], ["Si", 0.2072, 0.0701, 0.6428], ["O", 0.3409, 0.8063, 0.8435], ["O", 0.2596, 0.9525, 0.8982], ["O", 0.4777, 0.6437, 0.8162], ["Si", 0.4804, 0.0472, 0.7419], ["Zr", 0.8927, 0.8506, 0.7932], ["O", 0.7985, 0.6343, 0.6013], ["O", 0.6334, 0.261, 0.4469], ["O", 0.1562, 0.047, 0.7538], ["O", 0.6113, 0.1233, 0.8974], ["Si", 0.8423, 0.3006, 0.7305], ["O", 0.2526, 0.5989, 0.8245], ["Si", 0.3642, 0.6677, 0.8437], ["O", 0.6309, 0.142, 0.985], ["O", 0.6772, 0.77, 0.5562], ["O", 0.3718, 0.1363, 0.751], ["O", 0.4813, 0.0574, 0.4633], ["Zr", 0.6259, 0.2311, 0.5885], ["O", 0.1304, 0.4467, 0.7831], ["O", 0.1208, 0.9563, 0.6419], ["Si", 0.8746, 0.0285, 0.4952], ["O", 0.5528, 0.0312, 0.7831], ["O", 0.8115, 0.0024, 0.8084], ["O", 0.8479, 0.8465, 0.8953], ["Si", 0.0954, 0.3706, 0.7448], ["Si", 0.1268, 0.0136, 0.7987], ["O", 0.6932, 0.6696, 0.8951], ["O", 0.134, 0.1376, 0.4414], ["Si", 0.676, 0.6424, 0.5762], ["Si", 0.7404, 0.1932, 0.8896], ["Si", 0.4347, 0.3541, 0.8412], ["O", 0.8785, 0.3623, 0.689], ["O", 0.0012, 0.2497, 0.5803], ["Si", 0.7554, 0.7732, 0.8689], ["O", 0.5214, 0.4208, 0.8113], ["O", 0.546, 0.9159, 0.6624], ["Si", 0.2428, 0.1359, 0.7301], ["Si", 0.6288, 0.0343, 0.67], ["O", 0.4748, 0.2176, 0.8454], ["O", 0.9374, 0.9694, 0.4581], ["O", 0.3081, 0.0476, 0.6102], ["O", 0.3797, 0.0584, 0.5344], ["Si", 0.9689, 0.6155, 0.4881], ["O", 0.9191, 0.3259, 0.8421], ["O", 0.3815, 0.4853, 0.5914], ["Si", 0.5003, 0.051, 0.5094], ["O", 0.737, 0.3812, 0.7486], ["O", 0.7659, 0.9507, 0.9579], ["O", 0.2485, 0.0127, 0.8239], ["Si", 0.1343, 0.2723, 0.5943], ["O", 0.65, 0.5249, 0.4637], ["Si", 0.9882, 0.1139, 0.9228], ["Si", 0.6838, 0.8503, 0.5168], ["Si", 0.5057, 0.5726, 0.6999], ["O", 0.7826, 0.1309, 0.4813], ["Zr", 0.6391, 0.0201, 0.8304], ["Si", 0.0342, 0.9063, 0.6071], ["Si", 0.6818, 0.2276, 0.4897], ["Si", 0.2361, 0.0778, 0.9204], ["O", 0.7189, 0.3471, 0.5134], ["O", 0.5971, 0.3913, 0.6097], ["O", 0.8606, 0.377, 0.9854], ["O", 0.863, 0.3701, 0.4365], ["O", 0.9625, 0.7941, 0.6242], ["O", 0.5675, 0.6206, 0.6069], ["Si", 0.7681, 0.8479, 0.7024], ["O", 0.5362, 0.5342, 0.935], ["Si", 0.47, 0.1331, 0.8838]]}, "structure_after_r2scan": {"lattice_angstrom": [[11.336, 0.0, 0.0], [0.0, 11.336, 0.0], [0.0, 0.0, 33.956]], "sites_fractional": [["Ga", 0.0262, 0.0388, 0.4198], ["Ga", 0.2357, 0.2384, 0.4164], ["Ga", 0.9748, 0.4625, 0.4142], ["Ga", 0.2582, 0.757, 0.4036], ["Ga", 0.4707, 0.9604, 0.4201], ["Ga", 0.7593, 0.2734, 0.4098], ["Ga", 0.5487, 0.4959, 0.4221], ["Ga", 0.7743, 0.7446, 0.4339], ["As", 0.1234, 0.3699, 0.3727], ["As", 0.3734, 0.1151, 0.3776], ["As", 0.1178, 0.885, 0.3747], ["As", 0.3929, 0.6138, 0.3767], ["As", 0.6243, 0.378, 0.3682], ["As", 0.875, 0.1241, 0.3756], ["As", 0.6335, 0.8657, 0.3831], ["As", 0.8708, 0.623, 0.3786], ["Ga", 0.9958, 0.2469, 0.3329], ["Ga", 0.2495, 0.0017, 0.3332], ["Ga", 0.9957, 0.7479, 0.3353], ["Ga", 0.2515, 0.4981, 0.3344], ["Ga", 0.4922, 0.2416, 0.334], ["Ga", 0.7467, 0.9969, 0.3363], ["Ga", 0.5094, 0.7525, 0.3356], ["Ga", 0.7544, 0.5082, 0.3323], ["As", 0.125, 0.125, 0.2921], ["As", 0.375, 0.375, 0.2921], ["As", 0.125, 0.625, 0.2921], ["As", 0.375, 0.875, 0.2921], ["As", 0.625, 0.125, 0.2921], ["As", 0.875, 0.375, 0.2921], ["As", 0.625, 0.625, 0.2921], ["As", 0.875, 0.875, 0.2921], ["Ga", 0.0, 0.0, 0.2504], ["Ga", 0.25, 0.25, 0.2504], ["Ga", 0.0, 0.5, 0.2504], ["Ga", 0.25, 0.75, 0.2504], ["Ga", 0.5, 0.0, 0.2504], ["Ga", 0.75, 0.25, 0.2504], ["Ga", 0.5, 0.5, 0.2504], ["Ga", 0.75, 0.75, 0.2504], ["As", 0.125, 0.375, 0.2087], ["As", 0.375, 0.125, 0.2087], ["As", 0.125, 0.875, 0.2087], ["As", 0.375, 0.625, 0.2087], ["As", 0.625, 0.375, 0.2087], ["As", 0.875, 0.125, 0.2087], ["As", 0.625, 0.875, 0.2087], ["As", 0.875, 0.625, 0.2087], ["Ga", 0.0, 0.25, 0.1669], ["Ga", 0.25, 0.0, 0.1669], ["Ga", 0.0, 0.75, 0.1669], ["Ga", 0.25, 0.5, 0.1669], ["Ga", 0.5, 0.25, 0.1669], ["Ga", 0.75, 0.0, 0.1669], ["Ga", 0.5, 0.75, 0.1669], ["Ga", 0.75, 0.5, 0.1669], ["As", 0.125, 0.125, 0.1252], ["As", 0.375, 0.375, 0.1252], ["As", 0.125, 0.625, 0.1252], ["As", 0.375, 0.875, 0.1252], ["As", 0.625, 0.125, 0.1252], ["As", 0.875, 0.375, 0.1252], ["As", 0.625, 0.625, 0.1252], ["As", 0.875, 0.875, 0.1252], ["Ga", 0.0029, 0.9973, 0.0825], ["Ga", 0.247, 0.2525, 0.0827], ["Ga", 0.0071, 0.4937, 0.0833], ["Ga", 0.251, 0.7488, 0.0826], ["Ga", 0.5029, 0.9972, 0.0851], ["Ga", 0.7529, 0.248, 0.0845], ["Ga", 0.4931, 0.5065, 0.084], ["Ga", 0.7496, 0.7522, 0.0842], ["As", 0.1337, 0.3786, 0.0362], ["As", 0.3708, 0.1168, 0.0439], ["As", 0.1273, 0.8707, 0.0396], ["As", 0.3791, 0.6297, 0.0392], ["As", 0.621, 0.3801, 0.0436], ["As", 0.8717, 0.1207, 0.0413], ["As", 0.6284, 0.8787, 0.0425], ["As", 0.8854, 0.631, 0.0447], ["Ga", 0.9836, 0.2603, 0.0031], ["Ga", 0.2858, 0.9618, 0.0012], ["Ga", 0.0241, 0.7246, 0.9981], ["Ga", 0.24, 0.5341, 0.994], ["Ga", 0.5292, 0.214, 0.0126], ["Ga", 0.7221, 0.0223, 0.9992], ["Ga", 0.4977, 0.7703, 0.9991], ["Ga", 0.772, 0.4904, 0.0109], ["O", 0.2227, 0.2111, 0.5621], ["O", 0.8218, 0.1612, 0.7446], ["O", 0.2658, 0.0816, 0.684], ["O", 0.9365, 0.4381, 0.9071], ["O", 0.4481, 0.2033, 0.5845], ["Si", 0.1533, 0.7331, 0.5471], ["O", 0.8559, 0.538, 0.5043], ["O", 0.9884, 0.2141, 0.9515], ["O", 0.9462, 0.0117, 0.5962], ["O", 0.6714, 0.5653, 0.7774], ["O", 0.5809, 0.1695, 0.5201], ["O", 0.6704, 0.7828, 0.4732], ["O", 0.4625, 0.5283, 0.7451], ["O", 0.4386, 0.9144, 0.7313], ["O", 0.3908, 0.4093, 0.8804], ["O", 0.2341, 0.4604, 0.5288], ["Si", 0.2428, 0.4964, 0.5746], ["O", 0.1169, 0.4464, 0.8562], ["O", 0.2031, 0.6849, 0.4501], ["O", 0.7819, 0.1672, 0.5715], ["O", 0.0495, 0.5179, 0.4624], ["O", 0.7861, 0.7387, 0.6685], ["Zr", 0.8862, 0.1734, 0.8005], ["O", 0.3682, 0.1437, 0.9122], ["Si", 0.5328, 0.5393, 0.787], ["O", 0.9687, 0.3102, 0.7548], ["O", 0.9163, 0.7704, 0.9616], ["O", 0.7462, 0.3082, 0.9122], ["O", 0.8014, 0.9194, 0.5189], ["Si", 0.6448, 0.6103, 0.9313], ["O", 0.574, 0.0926, 0.7074], ["O", 0.1247, 0.13, 0.8978], ["O", 0.9139, 0.7166, 0.4597], ["O", 0.0505, 0.6677, 0.5216], ["O", 0.1553, 0.407, 0.5989], ["Si", 0.9171, 0.1275, 0.5687], ["Si", 0.8692, 0.6845, 0.6344], ["O", 0.1444, 0.1933, 0.6341], ["O", 0.6325, 0.1168, 0.6332], ["O", 0.8401, 0.724, 0.8277], ["O", 0.2976, 0.3474, 0.8166], ["O", 0.6583, 0.8502, 0.8472], ["Si", 0.5182, 0.8321, 0.7021], ["Si", 0.4959, 0.4901, 0.6165], ["Si", 0.4045, 0.5138, 0.9129], ["O", 0.3939, 0.871, 0.977], ["O", 0.7363, 0.1815, 0.8391], ["Si", 0.8803, 0.8842, 0.9373], ["O", 0.994, 0.9737, 0.9342], ["O", 0.3662, 0.8346, 0.4445], ["O", 0.384, 0.6112, 0.4813], ["O", 0.8652, 0.5495, 0.7264], ["O", 0.3253, 0.4886, 0.95], ["O", 0.568, 0.9363, 0.5222], ["O", 0.4552, 0.4943, 0.6634], ["O", 0.2603, 0.7792, 0.5184], ["O", 0.7578, 0.9703, 0.68], ["O", 0.0676, 0.8848, 0.7987], ["O", 0.4593, 0.999, 0.8589], ["Si", 0.7305, 0.5125, 0.7375], ["Si", 0.3266, 0.9354, 0.8528], ["O", 0.2162, 0.0577, 0.9641], ["O", 0.6584, 0.5363, 0.541], ["Si", 0.827, 0.4014, 0.9369], ["O", 0.9391, 0.5697, 0.6525], ["O", 0.1195, 0.6191, 0.9756], ["O", 0.6466, 0.5476, 0.701], ["O", 0.8774, 0.1255, 0.8924], ["O", 0.463, 0.704, 0.6949], ["Si", 0.2069, 0.4573, 0.8177], ["Si", 0.9385, 0.4857, 0.6898], ["O", 0.0419, 0.1108, 0.8106], ["Si", 0.7231, 0.4852, 0.5018], ["O", 0.9592, 0.0867, 0.5252], ["O", 0.1899, 0.2653, 0.7307], ["O", 0.3789, 0.6358, 0.888], ["O", 0.2969, 0.3642, 0.4458], ["O", 0.1051, 0.8494, 0.5697], ["O", 0.2017, 0.6345, 0.5784], ["O", 0.872, 0.8357, 0.7341], ["O", 0.6463, 0.8147, 0.724], ["Zr", 0.2384, 0.4999, 0.4731], ["O", 0.7512, 0.5205, 0.9491], ["Si", 0.3366, 0.1282, 0.5706], ["Si", 0.9911, 0.3984, 0.8665], ["Si", 0.3161, 0.7363, 0.4768], ["O", 0.0711, 0.4549, 0.7047], ["O", 0.6049, 0.7017, 0.9636], ["Si", 0.2056, 0.0652, 0.6411], ["O", 0.3393, 0.8041, 0.8372], ["O", 0.2647, 0.9459, 0.895], ["O", 0.4853, 0.643, 0.8155], ["Si", 0.4867, 0.0471, 0.7415], ["Zr", 0.9015, 0.8442, 0.7904], ["O", 0.7937, 0.6335, 0.5984], ["O", 0.6336, 0.255, 0.4454], ["O", 0.1644, 0.0422, 0.7506], ["O", 0.6201, 0.1108, 0.894], ["Si", 0.8442, 0.2918, 0.7277], ["O", 0.2653, 0.5852, 0.8221], ["Si", 0.3684, 0.6664, 0.8418], ["O", 0.6258, 0.1396, 0.9807], ["O", 0.6651, 0.7628, 0.5534], ["O", 0.3778, 0.1374, 0.748], ["O", 0.4838, 0.0557, 0.4618], ["Zr", 0.6196, 0.2251, 0.5873], ["O", 0.1326, 0.4498, 0.778], ["O", 0.117, 0.9528, 0.6412], ["Si", 0.8718, 0.0214, 0.4946], ["O", 0.5609, 0.0381, 0.7824], ["O", 0.8188, 0.9946, 0.8055], ["O", 0.8479, 0.8458, 0.892], ["Si", 0.0973, 0.3673, 0.7412], ["Si", 0.1345, 0.0108, 0.7956], ["O", 0.702, 0.6599, 0.8907], ["O", 0.1351, 0.1369, 0.4392], ["Si", 0.6694, 0.6365, 0.5743], ["Si", 0.7486, 0.1858, 0.8876], ["Si", 0.4243, 0.35, 0.8392], ["O", 0.8762, 0.3523, 0.6855], ["O", 0.9952, 0.2434, 0.5799], ["Si", 0.7615, 0.7656, 0.8656], ["O", 0.5188, 0.4174, 0.8119], ["O", 0.5435, 0.9087, 0.6624], ["Si", 0.2487, 0.1339, 0.7274], ["Si", 0.6284, 0.0262, 0.6683], ["O", 0.4782, 0.2214, 0.8482], ["O", 0.936, 0.9673, 0.4571], ["O", 0.301, 0.0402, 0.6068], ["O", 0.3741, 0.0579, 0.5312], ["Si", 0.9656, 0.6148, 0.487], ["O", 0.9215, 0.3234, 0.8368], ["O", 0.3753, 0.4797, 0.5915], ["Si", 0.498, 0.0513, 0.508], ["O", 0.737, 0.3703, 0.7456], ["O", 0.7706, 0.959, 0.9531], ["O", 0.2559, 0.0127, 0.8208], ["Si", 0.1289, 0.2674, 0.593], ["O", 0.6519, 0.5235, 0.4618], ["Si", 0.9977, 0.1093, 0.9208], ["Si", 0.6783, 0.8475, 0.5154], ["Si", 0.5039, 0.5676, 0.7002], ["O", 0.7773, 0.1219, 0.4813], ["Zr", 0.6475, 0.012, 0.8293], ["Si", 0.0305, 0.9012, 0.6066], ["Si", 0.6807, 0.2233, 0.4883], ["Si", 0.2414, 0.0691, 0.9188], ["O", 0.7214, 0.3433, 0.5108], ["O", 0.5899, 0.3846, 0.6095], ["O", 0.8652, 0.3743, 0.9821], ["O", 0.8649, 0.3671, 0.4341], ["O", 0.9598, 0.7878, 0.6234], ["O", 0.5627, 0.6137, 0.6055], ["Si", 0.7702, 0.8415, 0.7007], ["O", 0.5449, 0.5139, 0.9216], ["Si", 0.4769, 0.1249, 0.8831]]}, "definitions": "The barrier for holes is the channel's valence edge less the insulator's, and that for electrons is the insulator's conduction edge less the channel's. By our own rule, the glass's valence edge passes over one filled level for every 20 anions, which in oxides usually puts it 0.2 to 0.7 eV under the highest, and with nitrogen can put it further. Its conduction edge passes over up to as many empty levels that are spread over fewer than ten atoms.", "run_times": ["r²SCAN and HSE06 on the channel's crystal in our DFT code (8 atoms): 46 s on 16 vCPUs (Intel Xeon).", "melt, quench and vibrations of the glass with PET-MAD, 6 runs (114 atoms): 2,374 to 2,482 s each on 4 vCPUs (AMD EPYC).", "r²SCAN relaxation of the glass in our DFT code, 6 runs (114 atoms): 124 to 277 s each on 16 vCPUs (AMD EPYC, Intel Xeon).", "levels of the glass in our DFT code, once with HSE06 and twice with dielectric-dependent PBE0, 6 runs (114 atoms): 188 to 464 s each on 16 vCPUs (AMD EPYC, Intel Xeon).", "melt and quench of the insulator on the channel with PET-MAD, 10 runs (244 atoms): 585 to 1,295 s each on 16 vCPUs (AMD EPYC, Intel Xeon).", "r²SCAN relaxation of the stack in our DFT code, 10 runs (244 atoms): 261 to 763 s each on 16 vCPUs (AMD EPYC, Intel Xeon)."]}